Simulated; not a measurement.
{"formula": "Cu2GeS3", "space_group": "Imm2", "property": "point defect", "of": {"defect": "Sb on Ge's site"}, "method": {"name": "r²SCAN supercell at one k-point, searched from several starting structures in PBEsol, corrected for its size, and set against HSE06's band edges", "program": "VASP 6.6.1, with our DFT code for the band edges and the permittivity, and pydefect 0.10.1 for the correction", "known_error": "Twenty donors' levels were 0.15 eV from measured ones on average, but the seven deeper than 0.1 eV were 0.4 off and the worst 1.4; formation energies were 0.5 eV off for Schottky and Frenkel pairs, nearly all in halides, and a like calculation of neutral oxygen vacancies was 0.8 eV off; those tests had no host whose gap r²SCAN closes."}, "notes": ["Charges from +1 to −1 were calculated, in a supercell of 54 atoms whose images lie 11.1 Å apart. There, at one mean-value k-point, away from Γ, VASP relaxed eleven defect structures with PBEsol, and then, with r²SCAN, the best at each charge that the defect held. A relaxation stops, often at its first step in the second functional, once it is predicted to gain under 4 meV more in the first or 8 meV in the second, and that gain is counted. One that runs out of steps may have up to 50 meV left. The size correction (after Kumagai and Oba) uses a static permittivity of 9.1 to 12.6 by axis, from our DFT code's perturbation theory with r²SCAN. That functional gives this crystal next to no gap, so the permittivity is a rough one, from a coarse k-mesh that avoids the points of high symmetry, and with the response to a field in HSE06.", "The remaining notes are on the crystal's structure and ground state.", "r²SCAN puts Cu's and Ag's filled d levels too high, so such a compound's gap is typically 0.6 to 1.1 eV too narrow, and can close."], "caution": "Some of these results are doubtful; see the notes after them.", "structure": {"cell": {"a": 3.748, "b": 11.105, "c": 5.277}, "sites": [["Cu", "4d", 0, 0.3334, 0], ["Ge", "2a", 0, 0, 0.0304], ["S", "2b", 0, 0.5, 0.2591], ["S", "4d", 0, 0.1678, 0.2562]], "relaxed_in": "r²SCAN", "starting_structure": "a calculated one from the Materials Project"}, "values": {"host_band_gap_eV": 0.65, "stable_charges": null, "transition_levels": [{"charges": "0/-1", "above_valence_band_eV": null, "below_conduction_band_eV": null}], "formation_energy_with_fermi_level_at_valence_band_top_eV": {"0": null, "-1": 1.76}, "formation_energy_with_fermi_level_in_mid_gap_eV": null, "growth_for_these_energies": {"favours_the_defect": "most", "chemical_potentials_from_elements_at_0_K_eV": {"Sb": 0.0, "Ge": 0.0}, "in_equilibrium_with": ["the phases into which the crystal would decompose, in its place", "elemental Ge", "elemental Sb"]}}, "ground_state": {"method": "r²SCAN", "program": "our DFT code", "energy_above_hull_meV_per_atom": 11, "magnetic_order": "none"}, "notes_on_the_results": {"notes": ["Aligned by the mean electrostatic potential, HSE06's valence-band top lies 0.62 eV below r²SCAN's, and its conduction-band bottom 0.04 eV above r²SCAN's, whose bands overlap by 0.02 eV with the supercell's settings. Since its bands meet or nearly do, r²SCAN's edges needn't be the same states as HSE06's, so whatever rests on them is rough. Unless it is said below, a deep level stays put while those edges move, so its depth changes by that edge's shift.", "At a charge of −1, it has 4 S at 2.48 to 2.67 Å, where Ge had 4 S at 2.21 to 2.36 Å, and lies 0.5 Å off the site.", "These energies put the crystal 11 meV per atom above its competing phases of other formulas, which is within the functional's error, so it is taken as level with them, which narrows the chemical potentials' range or fixes them.", "The charge +1 would be stable if its energy weren't taken to move with the valence-band top from r²SCAN to HSE06. In our runs HSE06 gave about two thirds of such defects a positive charge, so any level near that band may be wrong, and +1 may be stable. The hole at a charge of 0 may then be deep, so that charge's energy and levels aren't settled. That charge may be the lowest in mid-gap, so the energy there isn't settled.", "These numbers aren't settled, and are only for information. The charges that came out stable are 0 and −1. With the Fermi level at the valence-band top, the formation energy came out at 1.72 eV at a charge of 0. Counted from the valence-band top, the runs put the level (0/−1) at 0.04 eV. In mid-gap the formation energy came out at 1.44 eV.", "With the Fermi level at the valence-band top, the formation energy is 2.10 eV at a charge of +1. By these runs that charge is never stable, and in a larger cell the defect may not keep it.", "With so narrow a gap in r²SCAN the bands are far from parabolic, so the band mass is rough, and so is a shallow level's depth. Only the nearest neighbours are listed, so longer bonds may be left out.", "Another form of this crystal is 2 meV per atom lower, so this one may be unstable to a distortion that this supercell can't hold."]}, "run_times": {"this_property": ["Our DFT code, r²SCAN single point (6 atoms, 72 k-points): 6 s on 4 vCPUs (AMD EPYC).", "Our DFT code, HSE06 single point with band energies, 2 runs (6 atoms, 135 k-points): 45 s (bands at 2 k-points) and 61 s (bands at 4 k-points) on 16 vCPUs (AMD EPYC).", "Our DFT code, HSE06 single point (6 atoms, 135 k-points): 24 s on 16 vCPUs (AMD EPYC).", "Our DFT code, r²SCAN single point with band energies (6 atoms, 243 k-points, bands at 4 k-points): 8 s on 4 vCPUs (AMD EPYC).", "Our DFT code, r²SCAN DFPT permittivity and Born charges with their ground state, stopped by an error (6 atoms, 72 k-points): 63 s on 16 vCPUs (AMD EPYC).", "Our DFT code, HSE06 DFPT permittivity and Born charges with their ground state (6 atoms, 72 k-points): 11 min on 16 vCPUs (AMD EPYC).", "Our DFT code, r²SCAN DFPT Γ-point phonons with their ground state (6 atoms, 72 k-points): 5.8 min on 4 vCPUs (AMD EPYC).", "pydefect, finite-size charge corrections, 10 runs: 2 s each on 4 vCPUs, summing to 20 s.", "Its runs, timed or not, include those on the perfect crystal, and any on an element, but not those behind its hull of competing phases."]}}